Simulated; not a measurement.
{"material": "amorphous SiO₂/largely crystalline HfO₂ with an oxide layer of U, at 10.9×10¹⁴ cations/cm²", "family": "thinner and thicker dipole layers between amorphous silica and largely crystalline hafnia", "design": {"dopant": "U", "codopant": null, "share": 50, "cations": 12}, "added_cations_1e14_per_cm2": {"U": 10.88}, "method": "Learned potentials made this structure. NEP89 quenched the two films, and PET-MAD relaxed them, and then, with every mass set to 25 u, melted the middle of the stack at 5000 K, held it at 3200 K for 4.5 ps, cooled it to 1400 K in 9 ps and then to 100 K, and relaxed it. r²SCAN at 500 eV (PAW, Γ point, dipole correction) then relaxed it for up to 12 steps, towards 0.12 eV/Å. Atoms tagged 0 stayed where the potentials put them, and those tagged 2 moved as one body. The undoped stacks' and crystalline oxides' values were calculated beforehand in the DFT code, with the same PAW files. A threshold shift is the vacuum step of a blank, which is the same stack with a layer of HfO₂, less this stack's. The blank's layer has as many cations as this one. What HSE06 adds to the blank is taken from a blank with eight. No cell was tested for whether bonds still join the silica to the hafnia.", "check_against_measurements": "At this dose the method failed its check. With La, Al and Y, mean shifts from the blank were 0.37 V off, where predicting no shift gives 0.29, though the three came out in the measured order. From the stack with no layer, which wasn't the check's zero, they were 0.20 V off. The measured values were interpolated or scaled from other doses, and the other elements and quantities are unchecked at this one. No measured shift was compared for U.", "limits": "There is no silicon channel, gate metal or fixed charge, and the layer was put at the interface by hand. The potentials have no explicit long-range electrostatics. PET-MAD's energies favour large dipoles more than r²SCAN's do, so it probably exaggerates differences between layers. The slab's free faces can set its gap. The melt's height is fixed by an assumed volume for each oxide, which the added thickness mostly repeats.", "note": "This is one small glass. Its step scatters from glass to glass by 0.6 to 1.2 V, depending on the layer, so only the mean of many is a prediction. A state's shares are as the DFT code divides it among the atoms, and another division would give other shares.", "zero_of_the_shifts": "The blank only adds HfO₂ to HfO₂, which should shift nothing, yet its vacuum step lies 0.41 ± 0.05 V from that of the stack with no layer, for an unknown cause. So the zero of these shifts is unsure by about that much, and those from the blank were mostly more negative than the measured ones. This layer's mean shift is negative from the blank and positive from the stack with no layer, so the calculation doesn't show which way it moves a threshold.", "threshold_shift_of_all_cells_V": {"mean": -0.301, "standard_error": 0.068, "cells": 117, "mean_from_the_stack_with_no_layer": 0.096}, "r2SCAN": {"vacuum_step_hafnia_less_silica_eV": -1.093, "slab_gap_eV": 1.451, "highest_filled_state_shares": {"Si": 0.0, "O": 0.95, "Hf": 0.05, "U": 0.0}, "lowest_empty_state_shares": {"Si": 0.0, "O": 0.09, "Hf": 0.0, "U": 0.9}, "threshold_shift_V": -0.512, "largest_force_left_eV_per_angstrom": 0.627, "dopants": {"U": {"effective_coordination_number": 4.2, "oxygen_bond_angstrom": 1.995, "share_of_its_oxygens_on_Si": 0.18, "share_of_its_oxygens_on_Hf": 0.49}}, "Si_O_Si_bridges": 43, "oxygens_on_one_Si": 10, "O_O_bonds": 0}, "structure_from_the_learned_potentials": {"cell_angstrom": [10.5, 10.5, 33.0], "elements": "Si Si Si O Si O Si O O O O Si Si Si Si O O Si O Si Si O O Si O Si O O Si O O Si O Si O Si Si O Si Si Si O O O O O O O O Si O O O O Si O O O O O O O O O O O O O O O O O O Hf Hf O O O O O O O O O Hf O O O O O O O O Hf O O O Hf O Hf O O Hf O Hf Hf Hf O O O Hf O O Hf Hf O O Hf O O Hf Hf O O O Hf Hf O O Hf Hf O Hf O O O O Hf Hf O O Hf O O O U U O O O U O O O O U O O U O O O O U O O O O O O U O O O O U O U O O O O O O O U O O U O U O", "tags": "101111000111011101011101101001101000010001110000010101001001000001010111211112112111222122212111221211221122222222112222112121111211212112121221111111111111111111111111111111111111111111111111", "positions_angstrom": [[2.863, 6.559, 11.715], [4.583, 10.281, 6.375], [5.719, 6.031, 11.308], [0.718, 0.372, 11.523], [9.158, 8.771, 13.567], [8.274, 3.848, 10.315], [7.96, 3.932, 8.761], [3.571, 0.845, 5.617], [2.392, 4.998, 7.879], [2.058, 2.451, 12.262], [5.885, 6.878, 9.93], [8.611, 6.253, 12.083], [2.43, 1.911, 6.134], [2.221, 0.884, 11.606], [4.58, 3.276, 10.581], [2.911, 0.848, 10.136], [4.439, 0.126, 7.978], [1.816, 3.835, 11.401], [9.932, 1.533, 7.634], [9.367, 3.529, 11.445], [9.858, 10.179, 11.01], [4.42, 6.44, 12.161], [4.771, 2.489, 9.156], [9.985, 10.099, 18.01], [5.583, 4.501, 10.803], [3.667, 1.329, 8.78], [2.98, 6.63, 10.076], [2.744, 3.464, 5.706], [8.448, 7.494, 6.932], [0.12, 9.146, 14.217], [4.24, 9.092, 19.15], [3.612, 7.319, 6.662], [1.965, 5.242, 12.167], [7.721, 10.218, 6.194], [0.664, 5.128, 6.014], [2.115, 6.365, 8.711], [6.062, 6.389, 8.401], [9.018, 2.296, 12.357], [2.249, 4.91, 6.254], [8.604, 1.15, 8.487], [9.87, 1.815, 6.03], [3.043, 3.809, 10.363], [10.399, 8.82, 10.294], [8.89, 6.636, 10.539], [9.361, 3.34, 5.692], [0.924, 1.578, 5.565], [7.606, 2.42, 8.302], [9.434, 7.773, 8.21], [8.337, 8.736, 5.892], [9.98, 7.414, 9.645], [4.711, 6.505, 7.541], [4.731, 2.365, 11.908], [7.852, 10.403, 7.806], [8.914, 9.71, 12.247], [9.651, 4.77, 6.436], [9.295, 4.494, 8.009], [0.645, 6.351, 9.358], [6.132, 10.405, 5.848], [3.072, 6.178, 5.606], [9.179, 4.789, 12.5], [4.128, 8.732, 6.076], [7.008, 7.414, 7.626], [8.808, 6.131, 6.102], [6.715, 4.896, 8.39], [2.352, 7.602, 7.672], [9.186, 3.68, 17.887], [8.712, 0.802, 5.45], [2.183, 7.774, 12.527], [2.51, 1.845, 7.761], [9.066, 0.67, 9.972], [7.008, 6.274, 12.265], [0.346, 3.63, 10.771], [8.616, 1.624, 27.476], [3.456, 7.001, 23.211], [5.503, 2.223, 17.22], [4.58, 5.079, 23.863], [3.566, 0.555, 17.494], [8.586, 3.375, 25.522], [6.126, 0.191, 17.528], [5.494, 3.988, 21.449], [0.931, 8.61, 27.55], [9.66, 8.637, 23.912], [3.674, 5.03, 19.6], [7.635, 8.57, 20.12], [4.74, 5.112, 26.006], [8.619, 8.616, 27.486], [8.583, 10.363, 25.53], [5.421, 0.739, 21.117], [5.86, 3.366, 25.71], [3.37, 1.617, 27.488], [8.589, 6.874, 25.52], [4.529, 1.695, 23.803], [0.616, 6.869, 25.72], [3.27, 3.301, 23.291], [6.013, 6.314, 19.452], [10.069, 5.163, 23.842], [3.371, 8.607, 27.476], [7.33, 6.865, 27.102], [9.065, 2.047, 21.246], [9.996, 5.12, 26.007], [2.362, 1.434, 14.979], [7.988, 4.929, 20.099], [7.324, 3.37, 27.102], [3.337, 6.846, 25.528], [9.21, 6.82, 23.276], [5.011, 10.385, 23.051], [9.996, 8.615, 26.019], [3.33, 10.369, 25.531], [3.331, 3.357, 25.522], [3.369, 5.103, 27.482], [9.996, 1.618, 26.014], [0.929, 1.618, 27.544], [0.926, 5.118, 27.54], [7.327, 10.367, 27.11], [4.328, 9.044, 17.065], [9.937, 2.766, 14.871], [0.608, 3.368, 25.724], [2.081, 10.364, 27.119], [6.18, 8.613, 27.534], [0.609, 10.365, 25.736], [6.407, 4.826, 22.871], [5.682, 4.2, 19.48], [6.175, 5.116, 27.531], [2.998, 9.043, 15.632], [8.616, 5.124, 27.473], [9.874, 3.303, 22.926], [3.932, 5.113, 16.199], [6.042, 8.564, 16.201], [8.209, 6.942, 17.608], [2.079, 6.86, 27.113], [4.114, 7.126, 19.599], [4.595, 8.565, 23.892], [4.739, 1.617, 26.012], [10.46, 4.168, 21.132], [6.177, 1.623, 27.535], [10.287, 10.018, 21.783], [1.388, 3.034, 23.246], [4.747, 8.611, 26.009], [8.87, 10.386, 23.327], [5.855, 10.367, 25.725], [8.807, 9.671, 16.998], [2.08, 3.364, 27.111], [5.862, 6.862, 25.711], [1.309, 2.967, 19.221], [2.061, 7.431, 20.031], [7.233, 0.015, 15.868], [0.203, 5.465, 16.848], [0.83, 3.036, 16.714], [8.319, 5.204, 15.548], [1.975, 0.283, 19.757], [0.969, 8.755, 20.943], [3.202, 0.294, 12.741], [9.476, 0.949, 18.759], [4.484, 2.461, 19.052], [0.716, 7.542, 16.41], [3.761, 0.7, 20.203], [2.985, 6.459, 14.877], [2.584, 5.153, 22.182], [1.928, 4.258, 20.492], [6.949, 2.706, 18.988], [4.481, 7.111, 21.58], [5.259, 1.105, 15.255], [7.343, 2.177, 16.269], [8.015, 6.842, 20.02], [8.075, 0.672, 14.336], [1.75, 7.878, 22.689], [3.108, 2.585, 21.372], [3.682, 3.035, 16.621], [6.631, 3.395, 13.768], [10.36, 8.97, 19.143], [9.06, 2.826, 19.499], [9.443, 7.249, 13.02], [0.808, 0.03, 17.172], [9.75, 1.54, 23.897], [7.878, 3.666, 23.026], [1.632, 7.79, 14.632], [5.642, 6.085, 15.032], [8.272, 3.076, 14.337], [0.485, 5.418, 15.041], [7.437, 6.497, 22.43], [9.793, 7.184, 21.388], [6.996, 10.201, 22.984], [0.059, 5.74, 18.685], [3.341, 10.033, 21.872], [2.227, 5.211, 17.186], [3.861, 2.028, 13.837], [3.924, 3.902, 14.335], [7.965, 8.558, 14.626], [7.046, 6.642, 16.1], [5.619, 4.447, 17.33], [2.038, 1.728, 17.09], [4.241, 7.023, 17.462]]}, "structure_after_r2SCAN": {"cell_angstrom": [10.5, 10.5, 33.0], "elements": "Si Si Si O Si O Si O O O O Si Si Si Si O O Si O Si Si O O Si O Si O O Si O O Si O Si O Si Si O Si Si Si O O O O O O O O Si O O O O Si O O O O O O O O O O O O O O O O O O Hf Hf O O O O O O O O O Hf O O O O O O O O Hf O O O Hf O Hf O O Hf O Hf Hf Hf O O O Hf O O Hf Hf O O Hf O O Hf Hf O O O Hf Hf O O Hf Hf O Hf O O O O Hf Hf O O Hf O O O U U O O O U O O O O U O O U O O O O U O O O O O O U O O O O U O U O O O O O O O U O O U O U O", "tags": "101111000111011101011101101001101000010001110000010101001001000001010111211112112111222122212111221211221122222222112222112121111211212112121221111111111111111111111111111111111111111111111111", "positions_angstrom": [[2.832, 6.585, 11.717], [4.583, 10.281, 6.375], [5.683, 6.051, 11.308], [0.742, 0.383, 11.549], [9.212, 8.811, 13.573], [8.279, 3.881, 10.31], [7.96, 3.932, 8.761], [3.571, 0.845, 5.617], [2.392, 4.998, 7.879], [2.106, 2.45, 12.297], [5.861, 6.879, 9.927], [8.578, 6.287, 12.076], [2.43, 1.911, 6.134], [2.248, 0.906, 11.638], [4.581, 3.27, 10.575], [2.931, 0.852, 10.158], [4.439, 0.126, 7.978], [1.832, 3.832, 11.454], [9.932, 1.533, 7.634], [9.358, 3.56, 11.445], [9.887, 10.197, 11.007], [4.393, 6.49, 12.161], [4.771, 2.489, 9.156], [10.118, 10.63, 18.187], [5.565, 4.5, 10.855], [3.667, 1.329, 8.78], [2.968, 6.634, 10.082], [2.744, 3.464, 5.706], [8.448, 7.494, 6.932], [0.141, 9.168, 14.293], [4.33, 9.632, 19.292], [3.612, 7.319, 6.662], [1.953, 5.264, 12.179], [7.721, 10.218, 6.194], [0.664, 5.128, 6.014], [2.115, 6.365, 8.711], [6.062, 6.389, 8.401], [8.915, 2.328, 12.324], [2.249, 4.91, 6.254], [8.604, 1.15, 8.487], [9.87, 1.815, 6.03], [3.048, 3.805, 10.398], [10.41, 8.829, 10.3], [8.882, 6.664, 10.542], [9.361, 3.34, 5.692], [0.924, 1.578, 5.565], [7.606, 2.42, 8.302], [9.434, 7.773, 8.21], [8.337, 8.736, 5.892], [9.983, 7.425, 9.644], [4.711, 6.505, 7.541], [4.767, 2.28, 11.858], [7.852, 10.403, 7.806], [8.957, 9.745, 12.267], [9.651, 4.77, 6.436], [9.295, 4.494, 8.009], [0.642, 6.355, 9.36], [6.132, 10.405, 5.848], [3.072, 6.178, 5.606], [9.144, 4.82, 12.493], [4.128, 8.732, 6.076], [7.008, 7.414, 7.626], [8.808, 6.131, 6.102], [6.715, 4.896, 8.39], [2.352, 7.602, 7.672], [9.438, 4.077, 18.053], [8.712, 0.802, 5.45], [2.124, 7.805, 12.518], [2.51, 1.845, 7.761], [9.084, 0.675, 9.972], [6.976, 6.286, 12.258], [0.356, 3.619, 10.834], [8.555, 1.993, 27.442], [3.336, 7.367, 23.317], [5.75, 2.256, 17.427], [4.526, 5.47, 23.793], [3.653, 0.968, 17.548], [8.524, 3.744, 25.488], [6.144, 0.323, 17.639], [5.815, 4.473, 21.242], [0.87, 8.979, 27.516], [9.482, 8.934, 23.868], [3.673, 5.546, 19.635], [7.768, 9.131, 19.679], [4.679, 5.481, 25.972], [8.558, 8.985, 27.452], [8.522, 10.732, 25.496], [5.359, 1.214, 21.165], [5.799, 3.734, 25.676], [3.309, 1.986, 27.454], [8.527, 7.243, 25.486], [4.415, 2.069, 23.8], [0.554, 7.238, 25.686], [3.146, 3.685, 23.357], [6.076, 6.825, 19.447], [10.235, 5.615, 23.851], [3.31, 8.976, 27.442], [7.268, 7.234, 27.068], [8.565, 2.785, 21.419], [9.934, 5.489, 25.973], [2.506, 1.705, 15.019], [8.255, 5.515, 20.02], [7.263, 3.739, 27.068], [3.275, 7.215, 25.494], [9.008, 7.065, 23.188], [4.946, 10.769, 23.101], [9.935, 8.984, 25.985], [3.269, 10.738, 25.497], [3.27, 3.726, 25.488], [3.308, 5.472, 27.448], [9.935, 1.987, 25.98], [0.868, 1.987, 27.51], [0.865, 5.487, 27.506], [7.266, 10.736, 27.076], [4.44, 9.447, 17.136], [9.976, 3.099, 14.684], [0.547, 3.737, 25.69], [2.019, 10.732, 27.085], [6.119, 8.982, 27.5], [0.548, 10.734, 25.702], [6.128, 5.846, 22.49], [5.583, 4.72, 19.281], [6.114, 5.485, 27.497], [3.166, 9.31, 15.574], [8.555, 5.493, 27.439], [9.758, 3.831, 23.038], [4.213, 5.098, 15.713], [6.24, 8.585, 16.543], [8.608, 6.907, 17.464], [2.018, 7.229, 27.079], [4.188, 7.668, 19.678], [4.529, 8.92, 23.871], [4.678, 1.986, 25.978], [10.49, 4.359, 21.136], [6.116, 1.992, 27.501], [10.247, 10.48, 21.827], [1.27, 3.375, 23.229], [4.686, 8.98, 25.975], [8.783, 10.725, 23.367], [5.794, 10.736, 25.691], [8.99, 10.122, 17.128], [2.019, 3.733, 27.077], [5.8, 7.231, 25.677], [1.611, 3.404, 19.131], [2.19, 7.931, 20.303], [7.366, 0.007, 15.855], [0.572, 5.805, 16.995], [0.86, 3.347, 16.583], [8.141, 5.22, 15.304], [1.963, 0.763, 19.834], [0.984, 9.198, 21.119], [3.214, 0.315, 12.801], [9.516, 1.377, 19.052], [4.451, 2.98, 18.924], [1.212, 7.755, 16.676], [3.732, 1.148, 20.246], [3.141, 6.674, 14.776], [2.46, 5.559, 22.227], [1.956, 4.704, 20.484], [6.953, 3.214, 18.84], [4.606, 7.264, 21.773], [5.459, 0.619, 15.094], [7.445, 2.177, 16.299], [8.18, 7.405, 19.841], [8.348, 0.728, 14.41], [1.702, 8.384, 22.876], [3.15, 3.087, 21.372], [4.376, 3.034, 16.139], [6.439, 3.056, 13.917], [10.523, 9.408, 19.214], [8.988, 3.313, 19.651], [9.374, 7.287, 13.035], [0.907, 0.668, 17.351], [9.58, 1.976, 23.856], [7.928, 5.187, 23.109], [1.838, 8.045, 14.668], [5.701, 6.375, 14.928], [8.254, 3.093, 14.309], [0.488, 5.967, 15.148], [7.355, 7.453, 21.98], [9.882, 7.578, 21.378], [6.917, 10.601, 22.98], [0.777, 6.002, 18.881], [3.291, 10.44, 21.896], [2.607, 5.066, 16.858], [4.129, 1.996, 13.838], [3.843, 3.962, 13.962], [8.038, 8.638, 14.697], [7.172, 6.718, 16.078], [5.73, 5.129, 17.186], [2.235, 2.265, 17.037], [3.994, 7.627, 17.722]]}, "run_times": ["melt and quench of 2 cells with the learned potential PET-MAD, 64 runs (192 atoms): 3,184 to 7,906 s each on 4 vCPUs (AMD EPYC, Intel Xeon).", "r²SCAN relaxation, 128 runs (192 atoms): 1,016 to 10,690 s each on 16 vCPUs (AMD EPYC, Intel Xeon).", "HSE06 single point, 4 runs (192 atoms): 844 to 1,442 s each on 16 vCPUs (AMD EPYC)."]}